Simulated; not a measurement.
{"formula": "Co3Al2Si3O12", "space_group": "Ia-3d", "property": "relaxed structure and ground state", "method": {"name": "MS2", "program": "VASP 6.6.1", "in_general": "The crystal is relaxed with density functional theory in VASP, a plane-wave PAW code, using MS2, a meta-GGA functional, with spin. DFT starts from a learned potential's guess (PET-MAD or PET-OMat) where that lies near the starting structure, and from the starting structure too where the guess goes far. A few collinear magnetic orders are tried wherever a moment survives, and the relaxation keeps the starting symmetry unless such an order lowers it. All this is at 0 K, for perfectly ordered crystals, without zero-point energy, spin–orbit coupling, a Hubbard U or long-range dispersion forces. VASP gives the energies, forces and stresses, and our own optimiser moves the atoms and the cell, with the stress corrected for the finite cutoff. In our tests, runs on one structure settled in states up to 0.17 eV per atom apart, and volumes were up to 8% too small."}, "structure": {"cell": {"a": 11.429}, "sites": [["Co", "24c", 0.125, 0, 0.25], ["Al", "16a", 0, 0, 0], ["Si", "24d", 0.375, 0, 0.25], ["O", "96h", 0.0336, 0.052, 0.6527]], "relaxed_in": "MS2", "starting_structure": "a measured one from the Crystallography Open Database", "before_relaxation": {"space_group": "Ia-3d", "cell": {"a": 11.46}, "sites": [["Co", "24c", 0.125, 0, 0.25], ["Al", "16a", 0, 0, 0], ["Si", "24d", 0.375, 0, 0.25], ["O", "96h", 0.0336, 0.0512, 0.6529]]}}, "values": {"volume_Å3_per_atom": 9.33, "density_g_per_cm3": 4.51, "formation_energy_eV_per_atom": -2.365, "band_gap_eV": 2.78, "least_direct_gap_eV": 2.78, "magnetic_order": "antiferromagnetic", "net_spin_moment_μB_per_formula_unit": 0.0, "largest_atomic_spin_moment_μB": 2.61}, "measured": ["Measured at an unlisted temperature: a = 11.460 Å (Ross et al., American Mineralogist 81, 61, 1996; COD 9001715). The relaxed volume is 0.8% smaller. In the measured cell, the relaxed fractional coordinates put every atom within 0.01 Å of its measured place."], "notes_on_the_results": {"notes": ["Relaxed Co₃Al₂Si₃O₁₂: space group Ia-3d, 80 atoms in the primitive cell, 9.33 Å³ per atom, 4.51 g/cm³", "Neighbours: Co has 8 O (4 at 2.21 and 4 at 2.32 Å). Al has 6 O at 1.88 Å [AlO₆ octahedron]. Si has 4 O at 1.64 Å [SiO₄ tetrahedron, angles 101 to 114°]. O has 1 Si at 1.64 Å, 1 Al at 1.88 Å (Si–O–Al 130°) and 2 Co at 2.21 and 2.32 Å. The shortest Co–Si distance is 2.86 Å, Co–Al 3.19 Å, Al–Si 3.19 Å, Co–Co 3.50 Å and Si–Si 3.50 Å.", "Formation energy: −2.365 eV per atom, from ferromagnetic fcc Co (space group Fm-3m, not its usual form), fcc Al (space group Fm-3m), Si (space group Fd-3m) and O₂ molecules.", "Magnetism: antiferromagnetic, with no net moment. Spins are parallel out to 3.50 Å, and opposed in all of the Co–Co pairs at 5.35 Å and in all at 5.71 Å. The moments within atomic spheres, whose radii are about 0.4 of each atom's shortest bond and so grow with it, are Co ±2.61, O ±0.05 μB. A doubled cell would be over our limit of 80 atoms, so spins that are one cell apart were parallel in every start.", "This is the lowest state found from five collinear starts. On the structure relaxed from parallel spins, rougher runs with fewer k-points give the states these energies in meV per Co, by the share of Co–Co pairs that are opposed: this order (none at 3.50 Å, all at 5.35 Å and all at 5.71 Å), −2.9; half at 3.50 Å, half at 5.35 Å and none at 5.71 Å, −1.8; parallel, 0; half at 3.50 Å, half at 5.35 Å and all at 5.71 Å, +0.6. With the full k-points, and relaxed only where that promised a gain, this state lies 2.9 meV per Co below parallel spins. Relaxing this order promised next to no gain, so its structure is the one to which the parallel start relaxed. The list leaves out the state without moments, which lies at +2419.", "Band gap (MS2): 2.78 eV, direct, at H."]}, "run_times": {"this_calculation": ["The learned potential PET-OMat, first guess at the structure, which DFT may not use (80 atoms): 12 s on 4 vCPUs (Intel Xeon).", "VASP, MS2 single point, 7 runs (80 atoms, spin-polarised): from 20 min (2×2×2 k-mesh, light settings) to 39 min (3×3×3 k-mesh) on 16 vCPUs, summing to 3.0 h.", "VASP, MS2 single point (80 atoms, 2×2×2 k-mesh, light settings): 23 min on 4 vCPUs (AMD EPYC).", "The learned potential PET-OMat, finite-difference Hessian to precondition DFT's relaxation (80 atoms): 9 s on 4 vCPUs (AMD EPYC).", "VASP, MS2 relaxation (80 atoms, 2×2×2 k-mesh, spin-polarised, 4 steps): 72 min on 32 vCPUs (AMD EPYC).", "VASP, MS2 single point with band energies (80 atoms, 3×3×3 k-mesh, bands at 67 k-points, spin-polarised): 5.2 h on 16 vCPUs (AMD EPYC).", "Together these used 172 vCPU-hours."]}}